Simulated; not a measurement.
{"compound": "Re(C9H18N)O3", "formula": "C9H18NO3Re", "g_per_mol": 374.5, "ligands_with_charges_guessed_from_their_bond_lengths": {"C9H18N": "CC1(C)CCCC(C)(C)[N-]1, bound by 1 N", "O": "[O-2], bound by 1 O"}, "crystal": "The start is a measured structure (at 123 K, Dyckhoff et al., 2018, doi:10.1039/c8dt02326c; COD 7046993). As it's used here, it's in Pnma and is made of molecules, with 4 C9H18NO3Re in a primitive cell.", "method": "Plane-wave PAW DFT in VASP 6.6.1, at 520 eV, without spin–orbit coupling. rev-vdW-DF2 relaxed the crystal, with its cell and in its starting symmetry unless a mode at Γ proved clearly unstable, and the free molecule. r²SCAN-D4, r²SCAN+rVV10 and, in all but the dearest crystals, PBE0-D4 are single points on those structures. The compound is taken to stay this crystal and to evaporate whole: melting, other crystal forms, the loss of a ligand and decomposition weren't calculated, so a value doesn't show that it can be sublimed. Each molecule is in a cube that keeps it over 9 Å from its images, with a dipole correction. The crystal's k-mesh is 2×2×2 for its energies, in a primitive cell of 8.2×10.2×13.1 Å, and repeats over at least 10.5 Å for its relaxation. PBE0's exact exchange is cut off at 7 Å in both phases. No larger or smaller molecule was tried in the vapour. Every method shares rev-vdW-DF2's harmonic vibrations. The crystal has no thermal expansion or disorder, which overstates the entropy of sublimation and the pressure. The gas is ideal, with one conformer and any mirror image. Above its melting point the real pressure is the liquid's, which is lower. The vibrations come from finite differences, of 0.007 Å in the gas and 0.007 Å in the crystal, in a cell of 256 atoms at one k-point, with Phonopy and no dipole–dipole correction. Imaginary modes count as real, and none as under 8 cm⁻¹. By our own approximation, each group that can turn has a weak further spring, so that its entropy tends to a free rotor's and doesn't grow without limit.", "known_errors": ["In a check against measurements, rev-vdW-DF2 met our marks for enthalpies and temperatures, but missed our mark for changes between like compounds. They're mostly halides, carbonyls, cyclopentadienyls and β-diketonates, with no amide or alkoxide. Some vibrations, single points and gases' shapes were redone after its first scores.", "On 69 measured crystals the enthalpy's mean error was 13% in rev-vdW-DF2, 13% in r²SCAN-D4, 19% in r²SCAN+rVV10 and 11% in PBE0-D4, with biases of +8%, +3%, +17% and +3%. Part of that is the measurements', as two of one compound differ by 13% on average, in the 39 that have several. In rev-vdW-DF2 the change between 92 like pairs was off by 14 kJ/mol (81% of its mean size), with the right sign in 40 of the 53 changes of 10 kJ/mol or more.", "On 29, the kelvins at which a measured pressure is reached were off by 8%, 12%, 8% and 12%, in that order of methods, and the pressures by a mean 1.0, 1.6, 1.0 and 1.7 powers of ten. For the 16 metal-organics, hypothetical packings included, log10 of the calculated pressure over the measured one averaged +1.2, +1.9, +0.1 and +2.4, and 9 M(acac)3's entropies of sublimation were 12 to 20% too high, which r²SCAN+rVV10's high enthalpies offset.", "Hypothetical packings were off by 24% in 25 enthalpies and 15% in 6 temperatures, in rev-vdW-DF2. The worst temperature, ZrBr4's, was off by -44%.", "A second DFT program, our DFT code, repeated 44 early crystals' static energies on the same structures. It differed by a mean 1.5% in r²SCAN+rVV10, but was always lower in rev-vdW-DF2: by 4 to 7% for compounds with carbon, and by up to 18% for halides.", "In small crystals, 680 eV (six tested) or finer grids (five) moved the static energies by 0.6% at most. Another 3 Å on the least vacuum and the mesh's least repeat (eleven) moved them by up to 0.3%, or 2% in SbI3. A larger cell for the vibrations moved six crystals' entropies by up to 1.6%, and their lowest optical modes by up to 7%, but in 39 whose first cell had forces of over 0.04 eV/Å it moved the entropy by up to 6%, and in 17 of those a low mode by 10 to 58%. ", "For a random 30 early molecules of over 35 atoms, a longer search of the gas's shapes, from another seed, gained at most 0.6 kJ/mol (0.3% of the static energy). "], "spin": {"net_unpaired_electrons": "0", "about": "No other spin of the crystal's own molecule was calculated."}, "sublimation": [{"change": "Re(C9H18N)O3, crystal → Re(C9H18N)O3, gas", "static_energy_kJ_per_mol": {"rev-vdW-DF2": 108.9, "r²SCAN-D4": 104.8, "r²SCAN+rVV10": 118.2, "PBE0-D4": 101.4, "range": "16.8 kJ/mol, 16% of their mean size"}, "enthalpy_at_298_K_kJ_per_mol": {"rev-vdW-DF2": 104.4, "r²SCAN-D4": 100.4, "r²SCAN+rVV10": 113.8, "PBE0-D4": 97.0, "range": "16.8 kJ/mol, 16% of their mean size"}, "entropy_at_298_K_and_1_bar_J_per_mol_K": 212, "zero_point_change_kJ_per_mol": -2.0}], "vapour_pressure_over_the_crystal": {"°C": [25, 75, 125, 175], "log10_Pa": {"r²SCAN-D4": [-1.5, 1.0, 2.9, 4.3], "r²SCAN+rVV10": [-3.9, -1.0, 1.1, 2.7], "PBE0-D4": [-0.9, 1.5, 3.3, 4.7]}, "K_at_which_it_is_133_Pa_(1_Torr)": {"rev-vdW-DF2": 392, "r²SCAN-D4": 377, "r²SCAN+rVV10": 428, "PBE0-D4": 364, "range": "64 K, 16% of their mean size"}}, "parts_of_the_first_static_energy_kJ_per_mol": {"parting_the_rigid_molecules_in_rev-vdW-DF2": 111.9, "their_relaxing_in_the_gas_in_rev-vdW-DF2": -3.1, "the_D4_term_of_r²SCAN-D4": 59.2, "the_D4_term_of_PBE0-D4": 100.0}, "in_rev-vdW-DF2": {"mean_bonds_Å": {"measured": {"Re–O": 1.71, "Re–N": 1.905}, "relaxed_crystal": {"Re–O": 1.739, "Re–N": 1.923}, "gas": {"Re–O": 1.735, "Re–N": 1.934}}, "crystal": {"density_g_per_cm3": 2.264, "short_contacts_between_molecules_Å": {"O···H": 2.35, "H···H": 2.18, "C···C": 3.34, "Re···O": 3.45}, "lowest_optical_modes_at_Γ_cm-1": "14 30 30 32 34 36 45 45 45 48 51 51", "space_group": "Pnma", "hall_symbol": "-P 2ac 2n", "cell_Å_and_degrees": [10.218, 13.066, 8.23, 90.0, 90.0, 90.0], "fractional_sites": "Re 0.8658 0.2500 0.2111; O 0.8191 0.3590 0.3169; O 0.0363 0.2500 0.1977; N 0.7940 0.2500 0.9952; C 0.8703 0.4289 0.9505; C 0.6297 0.3924 0.9881; C 0.6718 0.2500 0.6749; C 0.7477 0.3432 0.7314; C 0.7591 0.3526 0.9174; H 0.9640 0.3986 0.9050; H 0.8485 0.5012 0.8868; H 0.8809 0.4473 0.0802; H 0.6097 0.4691 0.9381; H 0.5474 0.3418 0.9566; H 0.6339 0.3981 0.1214; H 0.6624 0.2500 0.5417; H 0.5711 0.2500 0.7246; H 0.7035 0.4152 0.6885; H 0.8469 0.3400 0.6777"}, "gas": {"Re(C9H18N)O3": {"search": "The learned potential OrbMol-v2 relaxed 16 shaken starts, with any groups turned, and no other isomer tried. DFT relaxed the shape that it has in the crystal's start, and the potential's lowest. They ended within 0.3 kJ/mol.", "ligand_atoms_at_bonding_distance": "Re has 1 N and 3 O", "dipole_D": 6.19, "symmetry_within_0.3_Å": {"symmetry_number": 1}, "lowest_modes_cm-1": "15 64 125 132 166 180 191 215 221 250 266 268", "structure_Å": "Re -0.439 0.531 0.771; O 0.029 2.191 0.617; O -2.159 0.392 0.609; O 0.044 -0.064 2.332; N 0.421 -0.509 -0.614; C 2.611 0.576 -0.094; C 1.416 1.108 -2.245; C -1.069 -2.451 -0.108; C -1.351 -1.167 -2.256; C 1.690 -2.043 -2.756; C 2.521 -1.133 -1.869; C 0.633 -2.685 -1.876; C 1.719 0.009 -1.214; C -0.336 -1.681 -1.221; H 2.729 -0.158 0.718; H 3.608 0.786 -0.511; H 2.226 1.515 0.323; H 2.360 1.538 -2.616; H 0.859 0.718 -3.108; H 0.830 1.920 -1.789; H -0.375 -2.711 0.706; H -1.465 -3.387 -0.530; H -1.918 -1.893 0.307; H -1.953 -2.009 -2.632; H -0.856 -0.692 -3.114; H -2.036 -0.437 -1.800; H 2.329 -2.817 -3.211; H 1.234 -1.483 -3.590; H 3.347 -0.662 -2.426; H 2.981 -1.744 -1.071; H 0.014 -3.403 -2.439; H 1.141 -3.258 -1.078"}}}, "run_times": ["r²SCAN single point on a molecule, to choose its spin, in VASP (32 atoms): 78 s on 16 vCPUs (AMD EPYC).", "rev-vdW-DF2 relaxation of a crystal and its cell in VASP (128 atoms): 608 s on 16 vCPUs (Intel Xeon).", "rev-vdW-DF2 force constants of a crystal by finite differences in VASP, 4 runs (256 atoms): 2,791 to 3,344 s each on 32 vCPUs (AMD EPYC, Intel Xeon).", "phonons and free energies from the force constants, in Phonopy (128 atoms): 5 s on 4 vCPUs (AMD EPYC).", "single points on a crystal, up to r²SCAN+rVV10, in VASP (128 atoms): 550 s on 16 vCPUs (AMD EPYC).", "single points on a crystal, up to PBE0, in VASP (128 atoms): 2,616 s on 16 vCPUs (AMD EPYC).", "rev-vdW-DF2 single point on a molecule in its crystal's shape, in VASP (32 atoms): 85 s on 16 vCPUs (Intel Xeon).", "a search of a molecule's shapes, with the learned potential OrbMol-v2 (32 atoms): 55 s on 8 vCPUs (AMD EPYC).", "rev-vdW-DF2 relaxation of a molecule in VASP, 2 runs (32 atoms): 498 to 615 s each on 16 vCPUs (AMD EPYC).", "rev-vdW-DF2 force constants of a molecule by finite differences in VASP, 3 runs (32 atoms): 1,008 to 1,738 s each on 16 vCPUs (AMD EPYC).", "single points on a molecule, up to r²SCAN+rVV10, in VASP (32 atoms): 388 s on 16 vCPUs (AMD EPYC).", "single points on a molecule, up to PBE0, in VASP (32 atoms): 279 s on 16 vCPUs (AMD EPYC)."]}